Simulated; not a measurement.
{"formula": "SrPb2HgF8", "space_group": "Pmmm", "property": "refractive index and optical absorption", "method": {"name": "r²SCAN by independent particles, moved to HSE06's gap, without excitons, local fields, phonons or spin–orbit coupling", "program": "dft", "known_error": "In our tests on 54 crystals with direct gaps over 1.2 eV, it missed the refractive index measured below the gap by 3% on average, while Abbe numbers were about a quarter too high, and absorption near the edge was often only half the measured."}, "notes": ["If p, d or f levels of Pb and Hg form a band edge, spin–orbit coupling mixes them, which can brighten a weak or forbidden transition, though not one that parity forbids, and can shrink the spread between polarisations.", "The onsets share the error of HSE06's gap. In our tests on 150 semiconductors to which it gave 1 to 4 eV, HSE06 missed the measured gap by 0.3 eV on average, and was up to about 1 eV too narrow in ionic ones.", "In our tests on five halides of Tl or Pb, HSE06's gap with the coupling was 0.4 to 1.0 eV narrower than the measured one.", "Coordinates of k are in the reciprocal axes of the conventional cell.", "The remaining notes are on the crystal's structure and ground state.", "Without spin–orbit coupling, the gap in r²SCAN of a halide of Tl or Pb is typically about 10% too narrow."], "caution": "Some of these results are doubtful; see the notes after them.", "values": {"refractive_index_at_long_wavelengths": 1.73, "electronic_permittivity": 2.98, "refractive_index_at_589_nm": 1.76, "refractive_index_at_589_nm_by_polarisation": {"along a": 1.75, "along b": 1.76, "along c": 1.75}, "birefringence_at_long_wavelengths": 0.01, "birefringence_at_589_nm": 0.012, "abbe_number": 34, "onset_of_direct_absorption_at_1_per_μm_eV": 4.4, "onset_above_band_gap_eV": 0.44, "onset_of_direct_absorption_at_10_per_μm_eV": 4.7, "direct_absorption_at_589_nm_per_μm": 0, "efficiency_of_an_ideal_solar_cell_0.5_μm_thick_by_direct_absorption_percent": 0.0}, "structure": {"cell": {"a": 4.094, "b": 5.818, "c": 8.154}, "sites": [["Sr", "1a", 0, 0, 0], ["Pb", "2t", 0.5, 0.5, 0.2562], ["Hg", "1c", 0, 0, 0.5], ["F", "2o", 0.5, 0.2456, 0], ["F", "2p", 0.5, 0.2358, 0.5], ["F", "4u", 0, 0.24, 0.2584]], "relaxed_in": "r²SCAN", "starting_structure": "a calculated one from the Alexandria database"}, "ground_state": {"method": "r²SCAN", "program": "dft", "energy_above_hull_meV_per_atom": 3, "magnetic_order": "none"}, "notes_on_the_results": {"notes": ["Every transition is moved up by 1.02 eV, which makes the least direct gap 3.98 eV, as in HSE06. That is also its band gap, to within 0.02 eV.", "The transition across r²SCAN's least direct gap, at the zone-boundary point k = (0, 0.5, 0), is forbidden or nearly so: its Kane energy 2|p|²/m is under 0.01 eV. The first transition at that point whose mean Kane energy is 1 eV or more lies 0.74 eV higher.", "Direct absorption that is under 1 per μm, but can still matter in a thick piece, begins at the least direct gap of 3.98 eV.", "Some polarisation reaches 1 per μm at 4.32 eV, and at 4.88 eV all of them do, a spread of 0.56 eV. By axis, it is first reached at 4.88 eV along a, 4.35 eV along b and 4.32 eV along c.", "Up to 11 eV, the mean ε₂, smoothed by 0.1 eV, has peaks of 1.3 at 5.3 eV, 2.8 at 7.3 eV and 3.1 at 9.1 eV.", "Spin–orbit coupling, which is left out, narrows the least direct gap by 0.08 eV, and may move the onsets by as much."]}, "run_times": {"this_property": ["HSE06 single point with band energies (12 atoms, 64 k-points, bands at 1 k-point): 23 s on 16 vCPUs (Intel Xeon).", "r²SCAN single point with independent-particle optics (12 atoms, 96 k-points, 48-point k-mesh for the optics, 103 bands, k·p interpolation between the k-points): 46 s on 4 vCPUs (Intel Xeon).", "r²SCAN single point with independent-particle optics (12 atoms, 96 k-points, 1 k-point for the optics, 26 empty bands): 15 s on 4 vCPUs (Intel Xeon).", "Together these used 10 vCPU-minutes."]}}